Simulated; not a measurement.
{"formula": "Sn4Sb2TeSe", "space_group": "Fmm2", "property": "Mössbauer parameters", "of": {"nucleus": "121Sb"}, "method": {"name": "r²SCAN+rVV10", "program": "dft", "known_error": "In our tests its isomer shifts missed 16 measured ones by 0.5 mm/s on average, and its quadrupole couplings missed 83 measured ones of various elements, three of them Sb's, by 10% in the median."}, "notes": ["The parameters are for atoms at rest. Velocities are for the γ ray of 37.13 keV. The coupling is eQVzz, for the ground level's tabulated quadrupole moment Q of −543 mb (Stone, IAEA, INDC(NDS)-0833, 2021).", "The isomer shift is against InSb, from the density at the nucleus by a straight line that is fitted to the measured shifts of 16 sites. In our tests that line put InSb itself at +0.47 mm/s, and not at zero. How well it ranks similar crystals hasn't been tested.", "Spin–orbit coupling is left out, which can move the gradients at and beside Sn, Sb and Te. In our tests it moved some heavy elements' by next to nothing, and Bi's in Bi₂Se₃ by over half."], "structure": {"cell": {"a": 8.636, "b": 12.304, "c": 8.707}, "sites": [["Sn", "8c", 0, 0.2449, 0], ["Sn", "8d", 0.2374, 0, 0.2359], ["Sb", "8b", 0.25, 0.25, 0.2539], ["Te", "4a", 0, 0, 0.501], ["Se", "4a", 0, 0, 0.016]], "relaxed_in": "r²SCAN+rVV10", "starting_structure": "a calculated one from the Alexandria database"}, "values": {"sites": {"Sb": {"isomer_shift_mm_per_s": -1.17, "quadrupole_coupling_mm_per_s": null}}}, "ground_state": {"method": "r²SCAN+rVV10", "program": "dft", "energy_above_hull_meV_per_atom": 37, "magnetic_order": "none"}, "notes_on_the_results": {"notes": ["At Sb the calculation gives a quadrupole coupling eQVzz of −0.19 mm/s, from Vzz = +0.44 along c and η = 0.25 (a coarser mesh of k-points changes it by 0.23 mm/s), with Vzz in 10²¹ V/m². The mesh changes the quadrupole coupling by more than its size, so it isn't given as a value.", "By Löwdin's projections, Sb's valence shell holds 1.66 s and 3.37 p electrons, of which the p orbital along the axis of Vzz holds 1.11 electrons, and the two across it 1.13 each on average. These counts move charge from anions to cations, so they compare only between sites with like neighbours, and to about 0.03 electron. In our tests an imbalance of under 0.2 electron followed the gradient poorly. In a few test crystals an s electron was worth about −19 mm/s of shift, and a p electron +1."]}, "run_times": {"this_property": ["r²SCAN+rVV10 single point with electric field gradients, 2 runs (8 atoms): 25 s (864 k-points) and 44 s (2,025 k-points) on 16 vCPUs (AMD EPYC).", "r²SCAN+rVV10 single point (8 atoms, 400 k-points): 22 s on 16 vCPUs (AMD EPYC).", "Together these used 24 vCPU-minutes."]}}